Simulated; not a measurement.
{"formula": "Tl2TiI4Cl2", "space_group": "C2/m", "property": "orbital make-up of the electronic states", "method": {"name": "r²SCAN+rVV10, with Löwdin's projections of the states", "program": "our DFT code", "known_error": "In our tests on 61 crystals, our DFT code and VASP agreed within 0.05 eV on a centre and 1 point on a share nine times in ten, but another choice of orbitals often changes a share by 10 to 60% of itself, and typically moves a centre by 0.1 eV, or by 0.3 for an early metal's d and 0.7 for a metal's p."}, "notes": ["Our DFT code projects the states on free atoms' orbitals, made orthogonal by Löwdin's method, and our own script averages over energy, so counts and shares are approximate.", "A shell's centre is the mean energy of the middle 80% of its filled states, over all its element's atoms, and its marks are the means around their 10% and 90% points. Its count includes its share of the bonds, so a formally empty shell has one too.", "Energies are from the valence-band top, and states are counted down to −17 eV. A shell may have gaps between its marks, so its centre is a mean and needn't be a level. Weight in a distant band can pull a mark far out, and the centre too.", "The shares of the highest filled and the lowest empty state are means over any states that are degenerate with them. Those within 0.3 eV can differ, since a flatter band nearby can outweigh that state.", "The rest of the states lies in shells that aren't named, such as most elements' outer s, or in no orbital, as between the atoms. Most metals' empty p shells aren't projected on, so their neighbours' counts and shares take in part of that weight.", "These states are calculated without spin–orbit coupling, which would split I 5p and Tl 6p."], "caution": "The crystal's structure or ground state is in some doubt; see the notes after the results.", "values": {"filled_shells": {"Tl 6s": {"electrons_per_atom": 2.0, "centre_eV": -4.08, "lower_mark_eV": -5.0, "upper_mark_eV": -1.0}, "Tl 6p": {"electrons_per_atom": 0.9, "centre_eV": null, "lower_mark_eV": null, "upper_mark_eV": -0.8}, "Ti 3d": {"electrons_per_atom": 2.5, "centre_eV": -2.76, "lower_mark_eV": null, "upper_mark_eV": -1.3}, "I 5p": {"electrons_per_atom": 5.2, "centre_eV": -1.52, "lower_mark_eV": -3.5, "upper_mark_eV": -0.4}, "Cl 3p": {"electrons_per_atom": 5.4, "centre_eV": -2.92, "lower_mark_eV": -4.3, "upper_mark_eV": -1.1}}, "shares_within_0.3_eV_of_the_valence_band_top_percent": {"I 5p": 87, "Tl 6s": 5, "Cl 3p": 5, "Tl 6p": 1, "Ti 3d": 1, "the rest": 1}, "shares_within_0.3_eV_of_the_conduction_band_bottom_percent": {"Ti 3d": 83, "I 5p": 12, "Tl 6p": 3, "the rest": 1}, "shares_of_the_highest_filled_state_percent": {"I 5p": 98, "Cl 3p": 2}, "shares_of_the_lowest_empty_state_percent": {"Ti 3d": 88, "Tl 6p": 6, "I 5p": 5, "the rest": 2}}, "structure": {"cell": {"a": 12.33, "b": 7.927, "c": 6.187, "beta": 98.03}, "sites": [["Tl", "4i", 0.3497, 0, 0.1865], ["Ti", "2a", 0, 0, 0], ["I", "8j", 0.1111, 0.2483, 0.2612], ["Cl", "4i", 0.1366, 0, 0.7871]], "relaxed_in": "r²SCAN+rVV10", "starting_structure": "a calculated one from the Alexandria database"}, "ground_state": {"method": "r²SCAN+rVV10", "program": "our DFT code", "energy_above_hull_meV_per_atom": 16, "magnetic_order": "none"}, "notes_on_the_results": {"notes": ["Part of Tl 6p lies far down, among the s bands, which pull its lower mark down to −12.3 eV, and can pull its centre too, which comes out at −3.95 eV, so neither is given as a value.", "Part of Ti 3d lies far down, among the s bands, which pull its lower mark down to −6.8 eV, so that isn't given as a value.", "The remaining notes are on the crystal's structure and ground state.", "At its size, the gap in r²SCAN+rVV10 is typically 20 to 40% too narrow, by our tests, and can be under half the real one."]}, "run_times": {"this_property": ["Our DFT code, r²SCAN+rVV10 single point with density of states (9 atoms, 4×4×4 k-mesh, 9×9×9 k-mesh for the density of states): 23 s on 16 vCPUs (AMD EPYC)."]}}